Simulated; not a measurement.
{"property": "formation energy and charge levels of a defect in a 2D semiconductor or insulator", "host": "monolayer MoS₂ (2H) under 2% biaxial tension", "formula": "MoS2", "defect": "an adatom of K", "symbol": "K_ad", "series": ["Adatoms on monolayer MoS₂ under 2% biaxial tension, with what is put in changing", "K_ad in monolayer MoS₂, with the biaxial strain changing"], "method": "Plane-wave PAW DFT in our DFT code, on a free-standing monolayer that repeats only in its plane, with no symmetry and no vibrations. r²SCAN+rVV10 made 67 rough relaxations in a cell of 48 sites at one k-point, from different sites, remade bonds, random moves and net spins, and from the lowest neutral shapes among 120 relaxations in a learned potential. The search had no starts from the learned potential PET-MAD. In 3,051 other cases its starts gave a neutral form over 0.1 eV (4% of a typical gap) below the other first starts' in 1.0%, and such a form of another defect in 2.4%. That test covered only neutral states. r²SCAN+rVV10 relaxed the lowest few at each charge in the main cell of 108 sites at Γ, and HSE06, which has no dispersion here, relaxed the lowest few of those, and each charge's shape at the next. r²SCAN+rVV10 also tried HSE06's lowest. rev-vdW-DF2 relaxed only r²SCAN+rVV10's lowest, or failing that HSE06's. Each of these three functionals has its own lattice, which is strained and held. Forces were brought under 0.025 eV/Å. The charges from −2 to +2 were tried. The screened hybrid is a single point on HSE06's structure. It is r²SCAN with a share of exact exchange that follows the sheet's calculated screening, from 6% at short range to 100% at long range. Spin–orbit coupling is only in the values that name it, which are single points with any moment along the normal. Each listed charge's lowest state in the main cell was tested by our DFT code's search for lower electronic states. A charged cell is corrected to a lone defect by our own form of the dielectric-slab correction (after Komsa and others, Phys. Rev. X 4, 031044), with r²SCAN+rVV10's static polarisabilities and the far atoms' potentials.", "lab_check_and_known_error": "This kind missed its lab check for levels, sites and ionisation energies, and passed it for the type of doping. The levels were measured by tunnelling in Mo and W dichalcogenides on substrates, while these sheets are free, and are themselves uncertain by 0.1 to 0.35 eV. With spin–orbit shifts added, HSE06's one-electron levels missed 21 measured depths by 0.30 eV on average (14% of the gap, against a mark of 10%), mostly by being shallower, and ordered 87% of clearly different pairs rightly. Its charge transition levels missed 12 by 0.29 eV (15%), the screened hybrid's by 0.27 (14%), and both ordered only 55% rightly. HSE06 had the measured type of doping in 24 of 26 cases, and the site, shape or spin in 10 of 14, some of them measured on thicker crystals, and two hosts' ionisation energies missed by 3% on average. Before doubtful measurements were set aside those were 25 of 29, 10 of 15 and, for three hosts, 6%. No formation energy was checked against a measurement. In r²SCAN+rVV10, and mostly in Mo and W dichalcogenides, a cell about twice as large moved formation energies and levels by 0.02 eV on average (under 1% of the mean energy or gap), though a shallow carrier's can move by 0.2. In that functional VASP repeated 49 formation energies to 0.02 eV on average (0.7% of their mean size), and 99 levels to under 0.01 eV (0.3% of the gap). In 59 cases from across this kind, a search with three times the starts found an HSE06 state that was over 0.1 eV lower (4% of a typical gap) at 10 of 195 charges, by up to 0.85 eV, though at none in a Mo or W dichalcogenide.", "definitions": "A defect counts as named while its guests stay near their sites and no other atom leaves its own by most of a bond. Other defects of the same atoms, such as swaps, weren't searched in full. Charge transition levels are thermodynamic, between the lowest shapes and spins found at each charge, and include the weakly screened energy of charging a sheet in vacuum. Of the band gaps, only the screened hybrid's and G₀W₀'s have that energy too, so a level just beyond another method's edge (a negative depth) can be inside a free sheet's gap. The screened hybrid's depths can be a few tenths of an eV too large, as its gap is mostly wider than G₀W₀'s and lacks spin–orbit coupling. A substrate or a dielectric would narrow the gap, and make donors and acceptors shallower. A carrier spreads over the cell if its mean weight on the outer half of the atoms is over 60% of that on all. A charge that is only such a carrier isn't counted, and a method that doesn't hold a charge has no value for its levels. A defect that is positive at mid-gap acts as a donor, and one that is negative as an acceptor, while a neutral one may still be a deep trap. There two charges are given where a level lies within 0.1 eV, and a neutral defect's spread carrier counts as given up. The screening length is 2π times the in-plane polarisability. One-electron levels are Kohn–Sham eigenvalues above that method's valence band, aligned by the far atoms with no charge correction. They're among the ten bands on either side of the last filled one, less those that spread over the cell. Without spin or spin–orbit coupling each holds two electrons. HSE06's solid reservoirs have r²SCAN+rVV10's cells, which are scaled to its own minimum unless they hold layers, chains or molecules. In a limit that is rich in one of the host's elements, the monolayer sets the other's, and no further compound is considered. A method in which the monolayer is unstable against its elements has no such limits. Heights count from the bent sheet, and nearest atoms are in Å from the defect's middle, with z along the normal. Moments are Hirshfeld's. A small v is a vacancy.", "notes": ["At the charge +2, r²SCAN+rVV10 didn't hold a further hole at the defect.", "At the charge -1, r²SCAN+rVV10 didn't hold a further electron at the defect.", "At the charge -2, r²SCAN+rVV10 didn't hold a further electron at the defect."], "host_values": {"lattice_constants_Å": {"HSE06": [3.213], "r²SCAN+rVV10": [3.236], "rev-vdW-DF2": [3.233]}, "bonds_in_HSE06_Å": {"Mo–S": [2.4]}, "band_gap_eV": {"HSE06": 1.75, "screened hybrid": 2.24, "r²SCAN+rVV10": 1.29, "rev-vdW-DF2": 1.31, "r²SCAN+rVV10 with spin–orbit coupling": 1.29}, "valence_band_from_the_vacuum_eV": {"HSE06": -6.28, "screened hybrid": -6.51, "r²SCAN+rVV10": -6.02, "rev-vdW-DF2": -6.06, "r²SCAN+rVV10 with spin–orbit coupling": -6.01}, "static_screening_length_in_r²SCAN+rVV10_Å": 43.9, "formation_energy_eV_per_formula_unit": {"HSE06": -2.88, "r²SCAN+rVV10": -2.74, "rev-vdW-DF2": -2.64}}, "formation_energy_when_neutral_eV": {"caution": "Some of these results are doubtful; see the notes after them.", "from bcc K": {"HSE06": -1.18, "r²SCAN+rVV10": -1.48, "rev-vdW-DF2": -1.22}, "notes_on_the_results": {"caution": ["A carrier spreads over the cell, so this value depends on the cell's size. In r²SCAN+rVV10 it moves by +0.25 eV from Γ to the zone's boundary."]}}, "energy_released_as_the_free_neutral_atom_joins_the_sheet_eV": {"HSE06": 2.02, "r²SCAN+rVV10": 2.4, "rev-vdW-DF2": 2.05}, "charge_with_the_Fermi_level_at_mid_gap": {"HSE06": "+1", "screened hybrid": "+1", "r²SCAN+rVV10": "+1", "rev-vdW-DF2": "+1"}, "charges_stable_within_the_gap": {"HSE06": [1, 0], "screened hybrid": [1, 0]}, "charge_transition_levels": [{"transition": "(+1/0)", "caution": "Some of these results are doubtful; see the notes after them.", "from_the_vacuum_eV": {"HSE06": -4.96, "screened hybrid": -4.94, "r²SCAN+rVV10": -5.08, "rev-vdW-DF2": -5.08, "r²SCAN+rVV10 with spin–orbit coupling": -5.08}, "above_the_valence_band_eV": {"HSE06": 1.32, "screened hybrid": 1.56, "r²SCAN+rVV10": 0.94, "rev-vdW-DF2": 0.97, "r²SCAN+rVV10 with spin–orbit coupling": 0.93}, "below_the_conduction_band_eV": {"HSE06": 0.44, "screened hybrid": 0.67, "r²SCAN+rVV10": 0.36, "rev-vdW-DF2": 0.34, "r²SCAN+rVV10 with spin–orbit coupling": 0.35}, "notes_on_the_results": {"caution": ["A carrier spreads over the cell, so this is a shallow, band-like level whose depth is mostly set by the cell's size, above all in the screened hybrid. In r²SCAN+rVV10 it moves by +0.25 eV from Γ to the zone's boundary."]}}], "agreement_of_the_methods": "HSE06, r²SCAN+rVV10 and rev-vdW-DF2 agree on the sign of the formation energy from the elements, and span 0.30 eV, or 20% of the largest. HSE06, screened hybrid, r²SCAN+rVV10 and rev-vdW-DF2 agree on its charge at mid-gap. From the vacuum, the 4 functionals' (+1/0) levels span 0.14 eV, or 8% of HSE06's gap.", "states": [{"charge": 1, "method": "HSE06", "net_spin_μB": 0, "structure": "One K lies 2.65 Å beyond the sheet's outer plane of atoms, in line with a site of Mo along the normal, with 3 S at 3.25 Å and 1 Mo at 4.18 Å.", "Bader_charges_e": ["K +0.93"], "one_electron_levels_in_the_gap_eV": {"HSE06": [], "r²SCAN+rVV10 with spin–orbit coupling": []}, "charge_correction_eV": 1.11, "nearest_atoms": ["K 0.00 0.00 4.19", "S 0.00 1.87 1.53", "S 1.62 -0.93 1.53", "S -1.62 -0.94 1.53", "Mo 0.00 0.00 0.01"], "next_states_found": [{"higher_by_eV": {"HSE06": 0.02}, "net_spin_μB": 0, "structure": "One K lies 2.68 Å beyond the sheet's outer plane of atoms, in a hollow, with 3 S at 3.26 Å."}]}, {"charge": 0, "method": "HSE06", "net_spin_μB": 1, "structure": "One K lies 2.49 Å beyond the sheet's outer plane of atoms, in line with a site of Mo along the normal, with 3 S at 3.13 Å and 1 Mo at 4.02 Å.", "largest_moments_μB": ["Mo 0.12", "Mo 0.08", "Mo 0.08", "Mo 0.08", "Mo 0.08", "Mo 0.08", "Mo 0.08"], "Bader_charges_e": ["K +0.91"], "electrons_spread_over_the_cell": 1, "one_electron_levels_in_the_gap_eV": {"HSE06": [], "r²SCAN+rVV10 with spin–orbit coupling": []}, "nearest_atoms": ["K 0.00 0.00 4.03", "S 0.00 1.87 1.52", "S 1.62 -0.94 1.52", "S -1.62 -0.94 1.52", "Mo 0.00 0.00 0.01"], "next_states_found": [{"higher_by_eV": {"HSE06": 0.02}, "net_spin_μB": 1, "structure": "One K lies 2.50 Å beyond the sheet's outer plane of atoms, in a hollow, with 3 S at 3.14 Å."}]}], "lowest_neutral_shapes_of_the_search": [{"method": "r²SCAN+rVV10, roughly, in the small cell", "above_the_lowest_eV": 0.0, "net_spin_μB": 1, "structure": "One K lies 2.42 Å beyond the sheet's outer plane of atoms, in line with a site of Mo along the normal, with 3 S at 3.06 and 3.09 (×2) Å and 1 Mo at 3.95 Å."}, {"method": "r²SCAN+rVV10, roughly, in the small cell", "above_the_lowest_eV": 0.02, "net_spin_μB": 1, "structure": "One K lies 2.42 Å beyond the sheet's outer plane of atoms, in a hollow, with 3 S at 3.07 Å."}], "run_times": ["r²SCAN+rVV10 single point in our DFT code (48 atoms): 21 s on 4 vCPUs (Intel Xeon).", "r²SCAN+rVV10 rough relaxations of the search, up to eight in turn, in our DFT code, 13 runs (49 atoms): 96 to 9,230 s each on 4 vCPUs (AMD EPYC 9755).", "relaxations with a learned potential, and not DFT (49 atoms): 2 s on one shared H100.", "r²SCAN+rVV10 single point in our DFT code, 4 runs (108 to 109 atoms): 36 to 211 s each on 16 vCPUs (AMD EPYC 9755, Intel Xeon).", "r²SCAN+rVV10 relaxation in our DFT code, 9 runs (109 atoms): 53 to 1,115 s each on 16 vCPUs (AMD EPYC 9755, Intel Xeon 6975P-C, Intel Xeon Platinum 8488C).", "HSE06 single point in our DFT code (108 atoms): 9 s on one H200.", "HSE06 relaxation in our DFT code, 6 runs (109 atoms): 10 to 21 s each on one H100.", "HSE06 search for a lower electronic state in our DFT code, 4 runs (109 atoms): 36 to 79 s each on one H100.", "r²SCAN+rVV10 search for a lower electronic state in our DFT code, 4 runs (109 atoms): 419 to 1,257 s each on 16 vCPUs (AMD EPYC 9755).", "screened hybrid single point in our DFT code (108 atoms): 485 s on 16 vCPUs (AMD EPYC).", "screened hybrid single point with a search for a lower electronic state in our DFT code, 2 runs (109 atoms): 35 to 159 s each on one H100.", "rev-vdW-DF2 single point in our DFT code (108 atoms): 69 s on 16 vCPUs (Intel Xeon).", "rev-vdW-DF2 relaxation with a search for a lower electronic state in our DFT code, 2 runs (109 atoms): 73 to 294 s each on 16 vCPUs (AMD EPYC 9755).", "r²SCAN+rVV10 spin–orbit single point in our DFT code (108 atoms): 188 s on 32 vCPUs (Intel Xeon).", "r²SCAN+rVV10 spin–orbit single point with a search for a lower electronic state in our DFT code, 2 runs (109 atoms): 17 to 89 s each on one H100."]}